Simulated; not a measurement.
{"formula": "Ca2GeO4", "space_group": "Pnma", "property": "barrier to an ion's migration", "of": {"ion": "Ca", "charge": 2, "mechanism": "interstitial", "path": "the easiest"}, "method": {"name": "HSE06 in a supercell, on paths from nudged elastic bands in the learned potential PET-MAD", "program": "The DFT code, with UPET 0.3.1 and ASE 3.30 for the paths", "known_error": "In our tests on 21 barriers of charged defects in insulators, nearly all of them vacancies, HSE06 missed the measured one by 0.16 eV on average and was too low in 17, where r²SCAN missed by 0.13 eV."}, "notes": ["The barrier is the least energy, above the lowest form of one isolated interstitial, at which the hops that were found join into an endless path. The energy to make the interstitial, its binding to other defects, and zero-point motion are left out.", "The potential's own figures, the hops' lengths and the size corrections come from structures that the learned potential PET-MAD relaxed and DFT didn't. The potential was trained on r²SCAN, and has no notion of charge.", "Each energy has its own size correction, for the strain between the defect and its periodic copies, which the potential finds in a cell of 224 atoms.", "HSE06 samples the supercell's whole zone with one special k-point.", "An element's sites are numbered in the order in which the structure lists them.", "The search follows a limited number of forms and hops, and can miss a lower path.", "Fixed settings of the search for hops, unless a run says otherwise: BFGS relaxes the defect's forms to 0.015 eV/Å or for 150 steps, whichever comes first. Each hop is first relaxed halfway along, in up to 5 of the roomiest ways past the atoms in between. Only hops that may bear on a barrier, and a few more, get a band, by one of those ways. Another way gets one only if its middle lies below that band's top, so a lower way can be missed. A band starts with 5 to 9 images between its ends, and has springs of 1 eV/Å² and the improved tangent. FIRE moves it to 0.3 eV/Å or for 25 steps, and then, with its top image climbing and looser limits for the others, to 0.04 eV/Å or for 80 steps. A band that passes a resting place is split there. A top image that hasn't settled is then moved on its own, by BFGS. A hop is given up if its ends relax to other places, if over 0.12 eV/Å is left on its top image, or if an atom jumps over 2.2 Å between images. In a larger cell BFGS relaxes each form and saddle to 0.01 eV/Å or for 110 steps, with a saddle kept from moving along its unstable mode, or along its band if none is found. It counts as lost there if its fastest atom's distance to one of its 4 nearest neighbours changes by over 0.3 Å. Any band still running 120 minutes into the search is stopped, and so is any relaxation at 180 minutes.", "Fixed settings of the denser bands in PET-MAD: up to 12 hops that still have no saddle, and may decide the easiest path or the barrier that was asked for, get such bands from two starts, and keep the lower. Those have 7 to 35 images between their ends, whatever number the run has set, and springs of 5 eV/Å². FIRE moves them whole for up to 250 steps, and only then do their top images climb, by BFGS. They are given up 220 minutes into the search, and in this potential the search's other two limits on time are 180 minutes longer than usual.", "Fixed settings of DFT's correction of a hop: it takes up to 10 quasi-Newton steps, which start from the potential's force constants and move no atom over 0.2 Å. They end once the next is predicted to change the energy by under 0.02 eV, or 0.06 after the last that is allowed, and that change is added. A saddle whose first forces reach 0.15 eV/Å (rms) is also tested by a step off it, if any step is left. HSE06 takes its own such steps after the semilocal functional's, from that one's geometry and force constants wherever it has settled the cell.", "The remaining notes are on the crystal's structure and ground state.", "The gap in r²SCAN is typically 20 to 30% too narrow, by our tests."], "caution": "Some of these results are doubtful; see the notes after them.", "structure": {"cell": {"a": 11.388, "b": 6.778, "c": 5.238}, "sites": [["Ca", "4a", 0, 0, 0], ["Ca", "4c", 0.2204, 0.25, 0.4922], ["Ge", "4c", 0.4039, 0.25, 0.9303], ["O", "4c", 0.0461, 0.25, 0.7124], ["O", "4c", 0.4072, 0.25, 0.2634], ["O", "8d", 0.1637, 0.5438, 0.2837]], "relaxed_in": "r²SCAN", "starting_structure": "a measured one from the Crystallography Open Database"}, "values": {"barrier_eV": 0.44, "path_crosses_the_crystal": "along b", "hops_calculated_in_DFT": [{"between": "form A and form B", "atoms_move_by_Å": [1.61, 1.59], "saddle_above_the_lowest_form_eV": 0.44}], "energy_above_the_lowest_form_eV": {"form A": 0.0, "form B": 0.26}, "neighbours_of_the_ion_that_moves_farthest": {"at_the_limiting_saddle": "3 O at 2.13 to 2.21 Å, 2 more O at 2.68 to 2.82 Å and 1 Ge at 2.84 Å", "nearest_other_atom_there": "Ca at 2.99 Å", "nearest_O_there_had_they_not_moved": "2.04 to 2.22 Å"}, "size_correction_in_the_barrier_eV": -0.09, "by_the_learned_potential_alone": {"barrier_eV": 0.53, "energies_along_the_limiting_hop_without_size_correction_eV": [0.0, 0.1, 0.31, 0.53, 0.62, 0.5, 0.45], "limiting_hop_bows_by_Å": 0.1}}, "ground_state": {"method": "r²SCAN", "program": "dft", "energy_above_hull_meV_per_atom": 0, "magnetic_order": "none"}, "notes_on_the_results": {"notes": ["The supercell has 56 atoms and repeats every 8.6 Å, with the crystal's lattice held. The interstitial is made by adding Ca²⁺, against a uniform background charge, so no polaron goes with it. The lattice is r²SCAN's, and HSE06's own could give another barrier. The potential has no notion of charge, so its own energies may be those of another charge.", "As the potential relaxes it, without DFT, the interstitial can rest in several forms. Form A is at (0.19, 0.25, 0.03), with 5 O at 2.24 to 2.43 Å, 1 more O at 2.66 Å, 1 Ge at 2.65 Å and 4 Ca at 2.86 to 3.09 Å. Form B, which is 0.39 eV higher, is a pair of Ca atoms 3.19 Å apart, in place of one on a site of Ca1.", "For comparison, r²SCAN by the DFT code puts the limiting saddle 0.47 eV above the same form of the interstitial, with the same correction for the cell's size, where HSE06 has 0.44.", "On the interstitial and the saddle as r²SCAN had relaxed them, HSE06 found forces of 0.10 and 0.10 eV/Å (rms), for which the change from relaxing, under 0.02 eV, was only estimated.", "Of 23 candidate hops, the potential has a finished band for 16. The search dropped 1 of the 23 beforehand, for lying over about 5 eV halfway or for sliding to another resting place. With no correction for the cell's size, it has the limiting hop's top at 0.62 eV. The lowest hops that this calculation left to the potential are one from form A to form B, in which 3 atoms move together, by 2.78, 2.44 and 1.59 Å, with its top at 1.17 eV; one from form A to form A, in which 2 atoms move together, by 2.85 and 2.44 Å, at 1.17 eV; one from form A to form B, in which 2 atoms move together, by 3.52 and 1.59 Å, at 1.69 eV. Those with no finished band include one from form B to form B, in which 4 atoms move, by 3.46, 2.69, 1.59 and 1.59 Å, whose roughly relaxed middle lies at 1.20 eV.", "HSE06's barrier was sought only for the easiest path. In the semilocal functional, the easiest path takes 0.47 eV, and joining hops into one network in all three directions takes 1.41 eV, by a calculation that rests partly on structures which only the potential relaxed.", "In the supercell the potential has 0.62 eV for the saddle that limits its own easiest path, and on the same structures, with no atom moved, a second potential, PET-OMat, has 0.51 eV.", "The remaining notes are on the crystal's structure and ground state.", "Learned potentials relaxed some other structures of this formula and put them higher, and DFT didn't calculate them, so one may still be lower."]}, "run_times": {"this_property": ["HSE06 single point (28 atoms, 8 k-points): 16 s on 16 vCPUs (AMD EPYC).", "r²SCAN single point (28 atoms, 8 k-points): 7 s on 4 vCPUs (Intel Xeon 6975P-C).", "The learned potential PET-MAD, relaxations and nudged elastic bands for an interstitial's hops, then single points of the smaller cell in PET-OMat (57 atoms, at least 16 paths, minima and saddles relaxed again with 225 atoms): 80 min on 16 vCPUs (AMD EPYC).", "The learned potential PET-MAD, finite-difference Hessian to precondition DFT's steps, 3 runs (57 atoms): 29 to 44 s each on 4 vCPUs (Intel Xeon), summing to 1.8 min.", "r²SCAN single point, 6 runs (57 atoms, 1 k-point, charged cell): 16 to 27 s each on 4 vCPUs (Intel Xeon), summing to 2.1 min.", "HSE06 single point, 3 runs (57 atoms, 1 k-point, charged cell): 37 to 44 s each on 16 vCPUs (Intel Xeon), summing to 2.0 min.", "Together these used 22 vCPU-hours."]}}